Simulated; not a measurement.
{"formula": "Y4Rh3Zn", "space_group": "P4/mmm", "property": "Bader charges", "method": {"name": "r²SCAN, with Bader's analysis of the density", "program": "our DFT code", "known_error": "In our tests on over 100 crystals, our DFT code's and VASP's mean charges of an element differed by 0.01 e in the median, and by about 0.3 e at most, in perchlorates, where our DFT code's match a calculation with all the electrons."}, "notes": ["Sites are numbered by element in the order of the structure's list, and are given only where an element's atoms differ by 0.05 e or more.", "A Bader charge is not an oxidation state: in a salt it's usually smaller, and in an alloy it also counts how the atoms share the space.", "Our own script averages the atoms' charges, and gives any maximum of the density on a bond between two like atoms of a non-metal or metalloid to those atoms.", "Electrons between the atoms, as in an electride, count as an atom's unless the density has a maximum there."], "values": {"mean_charges_e": {"Y": 1.59, "Rh": -1.78, "Zn": -1.02}, "charges_of_unlike_sites_e": {"Rh1": -1.64, "Rh2": -1.86, "Rh3": -1.83}, "mean_basin_volumes_Å3": {"Y": 15.2, "Rh": 27.0, "Zn": 22.6}}, "structure": {"cell": {"a": 4.862, "c": 6.953}, "sites": [["Y", "4i", 0, 0.5, 0.2434], ["Rh", "1a", 0, 0, 0], ["Rh", "1b", 0, 0, 0.5], ["Rh", "1c", 0.5, 0.5, 0], ["Zn", "1d", 0.5, 0.5, 0.5]], "relaxed_in": "r²SCAN", "starting_structure": "a calculated one from the Alexandria database"}, "ground_state": {"method": "r²SCAN", "program": "our DFT code", "energy_above_hull_meV_per_atom": 33, "magnetic_order": "none"}, "notes_on_the_results": {"notes": ["The remaining notes are on the crystal's structure and ground state.", "Another structure of this formula, one built by analogy with a form of Y₄RuRh₃, in space group Pmmm, lies 17 meV per atom below the crystal."]}, "run_times": {"this_property": ["Our DFT code, r²SCAN single point with Bader charges (8 atoms, 490 k-points): 18 s on 4 vCPUs (Intel Xeon)."]}}